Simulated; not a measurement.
{"formula": "Ni2PdGe", "space_group": "P4/mmm", "property": "band gap", "method": {"name": "HSE06, without phonons or spin–orbit coupling", "program": "dft", "known_error": "In our tests HSE06 closed several narrow gaps, of up to 0.3 eV, and an optical one of 0.75 eV. A zero can also be false where the real crystal has a lower symmetry."}, "values": {"band_gap_eV": 0.0}, "structure": {"cell": {"a": 3.689, "c": 3.624}, "sites": [["Ni", "2e", 0, 0.5, 0.5], ["Pd", "1a", 0, 0, 0], ["Ge", "1c", 0.5, 0.5, 0]], "relaxed_in": "r²SCAN", "starting_structure": "a calculated one from the Alexandria database"}, "ground_state": {"method": "r²SCAN", "program": "dft", "energy_above_hull_meV_per_atom": 113, "band_gap_eV": 0.0, "magnetic_order": "none"}, "run_times": {"this_property": ["HSE06 single point with band energies (4 atoms, 288 k-points, bands at 5 k-points): 12 s on 16 vCPUs (Intel Xeon)."]}}